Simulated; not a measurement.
{"formula": "Ca4N2S", "space_group": "Cmcm", "property": "large polarons", "method": {"name": "r²SCAN, by Fröhlich's model and Feynman's solution of it, from the band masses, the Born charges and the vibrations at Γ", "program": "dft", "known_error": "In our tests on six simple semiconductors and halides, the electrons' coupling lay within 20% of the value that follows from measurements in five (listed by Devreese, arXiv:cond-mat/0004497) and was half of it in CuCl (whose measured phonon we took from memory), and holes, edges of d or f bands and compounds of Pb, Bi or Po weren't tested."}, "notes": ["Masses are in electron masses, at the polar phonons' energy from each band edge, and α is the Fröhlich coupling. The model leaves out short-range forces, which can trap a carrier whatever its α.", "Here k is in the reciprocal vectors of the cell that is given.", "The remaining notes are on the crystal's structure and ground state.", "The gap in r²SCAN is typically 20 to 30% too narrow, by our tests."], "caution": "Some of these results are doubtful; see the notes after them.", "structure": {"cell": {"a": 3.667, "b": 12.106, "c": 11.931}, "sites": [["Ca", "4a", 0, 0, 0], ["Ca", "4c", 0, 0.4439, 0.25], ["Ca", "8f", 0, 0.2642, 0.604], ["N", "8f", 0, 0.3639, 0.069], ["S", "4c", 0, 0.1111, 0.25]], "relaxed_in": "r²SCAN", "starting_structure": "a calculated one from the Alexandria database"}, "values": {"electron_frohlich_coupling": 1.49, "electron_polaron_binding_meV": 74, "electron_polaron_mass_m_e": 0.63, "hole_frohlich_coupling": 2.81, "hole_polaron_binding_meV": 141, "hole_polaron_mass_m_e": 3.2, "mean_longitudinal_polar_phonon_meV": 49}, "ground_state": {"method": "r²SCAN", "program": "dft", "energy_above_hull_meV_per_atom": 17, "magnetic_order": "none"}, "notes_on_the_results": {"notes": ["ε∞ is 5.62 and ε₀ is 19.5, and 1/ε∞ − 1/ε₀, as a mean over directions, is 0.126. The longitudinal polar modes that screen most lie between 21 and 66 meV. One mean stands for them only roughly.", "Electrons, at Γ: the conductivity mass is 0.48, and α uses ⟨√m⟩² = 0.48. Summed over the polar modes, α is 1.49, and with a mean phonon of 49 meV the length √(ħ/2mω) is 12.8 Å. The polaron is bound by 74.0 meV, and its mass is 0.63.", "Holes, at the zone-boundary point k = (0, 1, 0): the conductivity mass is 1.3, and α uses ⟨√m⟩² = 1.7. Summed over the polar modes, α is 2.81, and with a mean phonon of 48 meV the length √(ħ/2mω) is 6.8 Å. The polaron is bound by 141 meV, and its mass is 3.2. With the band's anisotropy, the coupling is taken to add to the polaron's mass as α = 3.94 would in a round band. By direction and band, the masses run from about 0.53 to 4.9 or more, so one mass stands for them only roughly.", "With so narrow a calculated gap, ε∞ and a light band's mass can be far off, and the polarons' values with them."]}, "run_times": {"this_property": ["r²SCAN DFPT Γ-point phonons, permittivity and Born charges with their ground state (14 atoms, 80 k-points, further k-points of its own for the field's response): 52 s on 16 vCPUs (AMD EPYC).", "r²SCAN single point with band energies, 2 runs (14 atoms, 48 k-points, bands at 56 k-points): 8 to 9 s each on 16 vCPUs (AMD EPYC).", "Together these used 18 vCPU-minutes."]}}